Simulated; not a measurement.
{"formula": "Sr2NCl", "space_group": "R-3m", "property": "electric field gradients and quadrupole couplings", "method": {"name": "r²SCAN", "program": "dft", "known_error": "In our tests on 74 crystals, 83 quadrupole couplings of various elements lay typically 10% from the measured ones, and within 25% four times in five, though small ones can be far off."}, "notes": ["The gradients are for atoms at rest. Vzz is the tensor's principal value of largest size. A coupling is the size of eQVzz/h, for the isotope's tabulated quadrupole moment Q (Stone, IAEA, INDC(NDS)-0833, 2021).", "The remaining notes are on the crystal's structure and ground state.", "The gap in r²SCAN is typically 20 to 30% too narrow, by our tests."], "structure": {"cell": {"a": 3.889, "c": 21.106}, "sites": [["Sr", "6c", 0, 0, 0.2698], ["N", "3a", 0, 0, 0], ["Cl", "3b", 0, 0, 0.5]], "relaxed_in": "r²SCAN", "starting_structure": "a measured one from the Crystallography Open Database"}, "values": {"sites": {"Sr": {"Vzz_1e21_V_per_m2": 2.99, "asymmetry": 0.0, "isotope": "87Sr", "quadrupole_coupling_size_MHz": 22.1, "highest_NQR_line_MHz": 3.68}, "N": {"Vzz_1e21_V_per_m2": 1.12, "asymmetry": 0.0, "isotope": "14N", "quadrupole_coupling_size_MHz": 0.556, "highest_NQR_line_MHz": 0.417}, "Cl": {"Vzz_1e21_V_per_m2": 1.71, "asymmetry": 0.0, "Vzz_axis": "along c", "isotope": "35Cl", "quadrupole_coupling_size_MHz": 3.37, "highest_NQR_line_MHz": 1.69}}}, "ground_state": {"method": "r²SCAN", "program": "dft", "energy_above_hull_meV_per_atom": 0, "magnetic_order": "none"}, "notes_on_the_results": {"notes": ["By Löwdin's projections, Cl's p orbital along the axis of Vzz holds 1.79 electrons, and the two across it 1.83 each on average. These counts move charge from anions to cations, so they compare only between sites with like neighbours, and to about 0.03 electron. In our tests an imbalance of under 0.2 electron followed the gradient poorly."]}, "run_times": {"this_property": ["r²SCAN single point with electric field gradients (4 atoms, 500 k-points): 4 s on 4 vCPUs (AMD EPYC).", "r²SCAN single point (4 atoms, 500 k-points): 5 s on 4 vCPUs (AMD EPYC).", "Together these used 36 vCPU-seconds."]}}